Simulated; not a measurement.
{"formula": "Nd2Ti2O7", "space_group": "P2_1", "property": "the electronic and static permittivities, Born charges and optical vibrations at Γ", "method": {"name": "the dielectric response, starting from the crystal as relaxed in revPBE", "program": "our DFT code", "run_in": "revPBE", "as_run": ["Our DFT code calculated the response to a field and the vibrations at Γ by perturbation theory in revPBE, for the relaxed crystal."], "by_quantity": ["birefringence: revPBE, of the electrons alone, at long wavelengths; in size", "refractive index: revPBE, of the electrons alone, at long wavelengths"], "in_general": "Perturbation theory gives the electronic permittivity and, except in most magnets, the Born charges. Where it can't take the ground state's functional, another stands in. Harmonic vibrations give the ions' part. Against measurements, r²SCAN's electronic permittivity was typically 5% off (HSE06's 2%), at worst 31% high or 66% low, and the top frequency 3%. Across 120 crystals, r²SCAN's static permittivity was typically 4% off below 20, and 21% above. Our DFT code gives the electrons' response and force constants. A repeat uses VASP. Our own scripts take slopes where runs give only forces or Berry phases, impose symmetry and sum rules, find the modes, and apply Gonze and Lee's formulas.", "caveats": ["Our PAW files hold the 4f electrons of Nd in the core, as those of a trivalent ion, so its 4f moments and levels are left out unless a method treats that shell by name."]}, "notes": ["Our DFT code calculated the response to a field and the vibrations at Γ by perturbation theory in revPBE, for the relaxed crystal."], "structure": {"cell": {"a": 7.713, "b": 5.571, "c": 13.481, "beta": 98.34}, "sites": [["Nd", "2a", 0.1455, 0, 0.0679], ["Nd", "2a", 0.2317, 0.6124, 0.4191], ["Nd", "2a", 0.2831, 0.1264, 0.6264], ["Nd", "2a", 0.3509, 0.5736, 0.8809], ["Ti", "2a", 0.0328, 0.606, 0.6245], ["Ti", "2a", 0.0682, 0.0715, 0.821], ["Ti", "2a", 0.4136, 0.5618, 0.1733], ["Ti", "2a", 0.4702, 0.1081, 0.3727], ["O", "2a", 0.018, 0.9327, 0.6821], ["O", "2a", 0.0491, 0.3587, 0.5252], ["O", "2a", 0.0757, 0.8055, 0.9045], ["O", "2a", 0.1199, 0.4203, 0.7303], ["O", "2a", 0.1319, 0.2882, 0.9273], ["O", "2a", 0.1725, 0.6698, 0.1885], ["O", "2a", 0.2213, 0.0527, 0.3861], ["O", "2a", 0.2735, 0.7109, 0.5943], ["O", "2a", 0.3283, 0.0096, 0.806], ["O", "2a", 0.371, 0.2799, 0.1141], ["O", "2a", 0.4114, 0.7713, 0.0597], ["O", "2a", 0.4279, 0.4343, 0.3197], ["O", "2a", 0.4644, 0.3599, 0.5271], ["O", "2a", 0.4944, 0.4221, 0.7326]], "relaxed_in": "revPBE", "starting_structure": "a measured one from the Crystallography Open Database"}, "values": {"electronic_permittivity": 5.32, "static_permittivity": 42.8, "refractive_index": 2.308, "birefringence": 0.134, "lowest_optical_vibration_at_Γ_in_cm⁻¹": 50, "highest_vibration_at_Γ_without_the_longitudinal_shift_in_cm⁻¹": 777, "highest_vibration_at_Γ_with_the_longitudinal_shift_in_cm⁻¹": 809}, "notes_on_the_results": {"notes": ["Electronic permittivity ε∞, with the ions held: 5.41 along b, and from 4.98 to 5.59 in the plane of a and c, with a mean of 5.32. Well below the gap and above the vibrations, the mean gives a refractive index of 2.308, and the birefringence is 0.134.", "Born charges in e, as means over directions, with their range over an element's sites: Nd +3.89 to +4.37, Ti +5.14 to +5.43, O −2.93 to −2.41.", "Static permittivity, with the ions free and the cell held: 34.0 along b, and from 25.6 to 68.9 in the plane of a and c, with a mean of 42.8. Of the 37.5 that the ions add to the mean, 5.46 comes from the vibration at 187 cm⁻¹ (kinetic energy 61% O, 24% Ti and 15% Nd). The lowest vibration that adds 0.1 or more is at 50 cm⁻¹ (73% Nd, 15% Ti and 12% O), and adds 1.81. The polar vibrations' mean frequency, weighted by what each adds and taken over inverse squares, is 120 cm⁻¹.", "Optical vibrations at Γ, without the longitudinal shift, run from 50 to 777 cm⁻¹, and number 129. The lowest one's kinetic energy is 73% Nd, 15% Ti and 12% O, and the highest one's 85% O and 15% Ti. With the field that a long polar wave brings, the highest frequency in any direction is 809 cm⁻¹."]}, "run_times": {"this_calculation": ["Our DFT code, revPBE DFPT Γ-point phonons, permittivity and Born charges with their ground state (44 atoms, 18 k-points, 144-point k-mesh for the field's response in a reduced basis): 43 min on 16 vCPUs (Intel Xeon)."]}}